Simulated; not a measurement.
{"formula": "Sc2MnAl", "space_group": "P4/mmm", "property": "relaxed structure and formation energy", "method": {"name": "r²SCAN", "program": "dft", "known_error": "On magnetic metals in our tests, it missed measured formation enthalpies by 0.08 eV per atom and volumes by 2% on average. Its competing phases and elements may have used any of our builds. Put on one zero, their energies agreed within 0.13 meV per atom in nine of ten, but about one magnetic run in fifty ended in another state."}, "notes": ["A learned potential took the relaxation's first steps, and DFT finished it. No distortion of lower symmetry was looked for, except any that an order of spins or orbitals brings, so the crystal may be unstable against one.", "The hull is built from a list of measured and predicted phases of these elements, in the same method. Most of those were relaxed by a learned potential and then loosely by DFT, which in a few left the potential's cell as it was.", "In our tests the cohesive energies of 22 transition metals missed by 0.4 eV per atom on average, and a compound carries its elements' errors in proportion.", "The states at the Fermi level are averaged over about 0.1 eV.", "The formation energy is relative to hcp Sc (ferromagnetic in r²SCAN, unlike the real metal; the moments lower that metal by about 40 meV per Sc atom), antiferromagnetic δ-Mn (lower in r²SCAN than its usual form) and fcc Al.", "r²SCAN can give a metal moments that are too large, or that the real one lacks, and can choose the wrong order."], "caution": "Some of these results are doubtful; see the notes after them.", "values": {"formation_energy_eV_per_atom": -0.288, "energy_above_hull_meV_per_atom": 37, "cohesive_energy_eV_per_atom": 4.01, "band_gap_eV": 0.0, "states_at_fermi_level_per_eV_per_atom": 0.71, "unenhanced_sommerfeld_coefficient_mJ_per_K2_per_mol_of_atoms": 1.68, "density_g_per_cm3": 3.68, "volume_Å3_per_atom": 19.37, "magnetic_order": "ferromagnetic", "kind_of_order_is_decided_in_this_method": false, "net_moment_μB_per_formula_unit": 3.01, "dimensions_of_bonding": 3, "is_polar": false, "nearest_neighbours_Å": {"Sc–Mn": 2.91, "Sc–Al": 2.95}, "neighbours": {"Sc": "4 Mn at 2.91 Å, 4 Al at 2.95 Å and 6 Sc (1 at 3.27, 4 at 3.40 and 1 at 3.42 Å)", "Mn": "8 Sc at 2.91 Å, 2 Al at 3.35 Å and 4 Mn at 3.40 Å", "Al": "8 Sc at 2.95 Å and 2 Mn at 3.35 Å"}, "shortest_distances_of_other_pairs_Å": {"Al–Al": 3.4}, "lowest_mixture_of_other_formulas": [{"formula": "Sc2Al", "space_group": "P6_3/mmc", "share_of_atoms": 0.5, "formation_energy_eV_per_atom": -0.376, "structure_is_from": "the Materials Project"}, {"formula": "ScMn2", "space_group": "Fd-3m", "share_of_atoms": 0.25, "formation_energy_eV_per_atom": -0.138, "structure_is_by_analogy": true}, {"formula": "ScMnAl", "space_group": "P4_122", "share_of_atoms": 0.25, "formation_energy_eV_per_atom": -0.409, "structure_is_from": "our own calculations"}], "energy_above_that_mixture_meV_per_atom": 37}, "structure": {"cell": {"a": 3.403, "c": 6.692}, "sites": [["Sc", "2g", 0, 0, 0.2442], ["Mn", "1c", 0.5, 0.5, 0], ["Al", "1d", 0.5, 0.5, 0.5]], "relaxed_in": "r²SCAN", "before_relaxation": {"source": "a calculated one from the Alexandria database", "space_group": "P4/mmm", "cell": {"a": 3.302, "c": 6.807}, "sites": [["Sc", "2g", 0, 0, 0.2349], ["Mn", "1c", 0.5, 0.5, 0], ["Al", "1d", 0.5, 0.5, 0.5]]}}, "notes_on_the_results": {"notes": ["Another structure of this formula, one built by analogy with a form of Sc₂TcAl, in space group Fm-3m, lies 30 meV per atom above the crystal.", "The magnetic order is undecided, since the lowest states are too close to rank with confidence."]}, "run_times": {"relaxation_and_ground_state": ["The learned potential PET-OMat, first guess at the structure, which DFT may not use (4 atoms): 11 s on 4 vCPUs (AMD EPYC).", "r²SCAN single point, 7 runs (spin-polarised): from 3 s (4 atoms, 128 k-points) to 21 s (8 atoms, 256 k-points, light settings) on 4 vCPUs, summing to 78 s.", "r²SCAN single point, 2 runs (spin-polarised): 9 s (16 atoms, 128 k-points, light settings) and 12 s (8 atoms, 1,350 k-points) on 16 vCPUs.", "r²SCAN relaxation (4 atoms, 512 k-points, spin-polarised, 7 steps): 38 s on 4 vCPUs (Intel Xeon).", "r²SCAN relaxation, 3 runs (spin-polarised): from 14 s (8 atoms, 256 k-points, 5 steps) to 24 s (4 atoms, 2,700 k-points, 4 steps) on 16 vCPUs (Intel Xeon), summing to 58 s.", "r²SCAN single point with band energies (4 atoms, 2,700 k-points, bands at 270 k-points, spin-polarised): 16 s on 16 vCPUs (Intel Xeon).", "Together these used 34 vCPU-minutes."]}}